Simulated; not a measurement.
{"formula": "C10H16N6S", "space_group": "P-1", "property": "band gap", "method": {"name": "HSE06, without phonons or spin–orbit coupling, but for the values that name the coupling", "program": "dft", "known_error": ""}, "notes": ["HSE06's band edges were sought on its k-mesh, at points where the ground state's bands lie at or near their edges, and where its own levels pointed to a narrower gap. So a place that symmetry doesn't fix is usually taken from those bands, and is only rough.", "Coordinates of k are in the reciprocal axes of the conventional cell."], "structure": {"cell": {"a": 7.43, "b": 8.169, "c": 10.068, "alpha": 103.6, "beta": 102.48, "gamma": 92.11}, "sites": [["C", "2i", 0.0033, 0.2805, 0.1403], ["C", "2i", 0.0974, 0.0964, 0.7453], ["C", "2i", 0.109, 0.969, 0.8302], ["C", "2i", 0.1475, 0.4292, 0.2017], ["C", "2i", 0.2339, 0.8684, 0.0327], ["C", "2i", 0.2372, 0.9909, 0.9579], ["C", "2i", 0.2409, 0.7664, 0.5228], ["C", "2i", 0.3644, 0.8827, 0.1707], ["C", "2i", 0.3672, 0.5212, 0.7792], ["C", "2i", 0.4498, 0.6175, 0.3871], ["H", "2i", -0.0103, 0.0528, 0.6492], ["H", "2i", 0.0658, 0.2176, 0.8054], ["H", "2i", 0.0913, 0.7589, 0.5098], ["H", "2i", 0.132, 0.4166, 0.3961], ["H", "2i", 0.133, 0.5204, 0.1372], ["H", "2i", 0.2281, 0.1201, 0.7168], ["H", "2i", 0.2443, 0.4594, 0.7007], ["H", "2i", 0.2937, 0.8888, 0.5138], ["H", "2i", 0.2888, 0.883, 0.2525], ["H", "2i", 0.3058, 0.752, 0.6271], ["H", "2i", 0.333, 0.1039, 1.0004], ["H", "2i", 0.3311, 0.2728, 0.2646], ["H", "2i", 0.3504, 0.6544, 0.8182], ["H", "2i", 0.3867, 0.4627, 0.8683], ["H", "2i", 0.4453, 0.7732, 0.1654], ["H", "2i", 0.4587, 0.9975, 0.2029], ["N", "2i", 0.0111, 0.1694, 0.219], ["N", "2i", 0.1112, 0.7302, 0.9829], ["N", "2i", 0.1262, 0.5096, 0.3425], ["N", "2i", 0.2793, 0.6303, 0.4136], ["N", "2i", 0.3275, 0.3607, 0.2061], ["N", "2i", 0.4721, 0.488, 0.2812], ["S", "2i", 0.3721, 0.237, 0.518]], "relaxed_in": "r²SCAN+rVV10", "starting_structure": "a measured one from the Crystallography Open Database"}, "values": {"band_gap_eV": 3.77, "gap_type": "indirect, but nearly direct", "valence_top_at": "zone-boundary point k = (0, 0.5, −0.5)", "conduction_bottom_at": "near k = (0.11, −0.06, 0.2)", "least_direct_gap_eV": 3.8, "least_direct_gap_at": "near k = (0.1, −0.3, 0.53)", "band_gap_with_spin_orbit_eV": 3.77}, "ground_state": {"method": "r²SCAN+rVV10", "program": "dft", "energy_above_hull_meV_per_atom": 222, "band_gap_eV": 2.79, "magnetic_order": "none"}, "notes_on_the_results": {"notes": ["Spin–orbit coupling doesn't change the gap in r²SCAN on this structure, and so is taken not to change HSE06's.", "The remaining notes are on the crystal's structure and ground state.", "Its volume ends 9% smaller than in the measured structure from which it began. The calculation leaves out thermal and zero-point expansion."]}, "run_times": {"this_property": ["HSE06 single point with band energies (66 atoms, 18 k-points, bands at 9 k-points): 65 s on 32 vCPUs (Intel Xeon).", "r²SCAN single point, 2 runs (66 atoms): 5 s (18 k-points) and 22 s (75 k-points) on 16 vCPUs.", "r²SCAN single point with band energies, 2 runs (66 atoms, 18 k-points): 8 s (bands at 31 k-points) and 42 s (bands at 80 k-points) on 16 vCPUs.", "r²SCAN+SOC single point with band energies (66 atoms, 18 k-points, with a search for the band edges over many further k-points): 31 s on 16 vCPUs (Intel Xeon).", "Together these used 63 vCPU-minutes.", "Of these, the runs added for a study of the band edges with spin–orbit coupling (methods run: r²SCAN, r²SCAN+SOC) used 29 vCPU-minutes.", "A calculation may also rest on runs that weren't added for it."]}}